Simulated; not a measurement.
{"material": "amorphous Mo₇₇Fe₂₃", "nominal_atomic_percent": {"Fe": 23.0, "Mo": 77.0}, "how_its_cells_were_made": "The learned potential PET-OMat-S 1.0 cooled 6 melts of about 100 atoms (starting temperature 2100 to 2200 K) at 16 to 150 K/ps, with its pressure corrected to DFT's, to 45% of their starting temperature, and then to 300 K in a few ps. VASP, in r²SCAN at one k-point, with collinear spin from a ferromagnetic start, then relaxed each glass's atoms and volume at 0 K. So fast a quench leaves more disorder than a real glass has, and the composition may really crystallise or unmix.", "cell": "Number 2 of 6. One cell's values scatter about the glass's.", "atoms_in_the_cell": {"Fe": 23, "Mo": 77}, "structure": {"method": "A learned potential's quench, relaxed in r²SCAN by VASP.", "cubic_cell_side_angstrom": 11.45, "positions_angstrom": {"Fe": [[1.76, 6.23, 2.57], [0.01, 8.23, 5.79], [1.66, 2.84, 8.23], [3.91, 9.05, 8.73], [10.6, 8.84, 3.4], [6.07, 5.19, 3.27], [9.03, 9.68, 10.2], [8.06, 2.15, 8.73], [9.09, 8.21, 5.14], [1.26, 10.14, 5.38], [8.19, 7.01, 2.94], [8.23, 5.67, 4.86], [10.14, 6.3, 6.28], [4.6, 4.14, 8.14], [1.34, 9.44, 7.81], [2.17, 6.41, 11.45], [9.84, 3.59, 9.4], [9.6, 6.0, 8.66], [9.18, 5.33, 10.98], [1.55, 8.2, 3.87], [4.49, 3.09, 5.45], [1.22, 0.63, 7.16], [7.12, 3.0, 2.15]], "Mo": [[7.56, 10.05, 5.84], [7.63, 7.01, 7.05], [5.82, 0.96, 0.93], [7.18, 4.68, 9.0], [8.64, 4.2, 6.99], [1.64, 3.01, 5.66], [1.16, 5.85, 5.14], [5.98, 7.81, 1.84], [5.7, 0.46, 5.64], [0.67, 2.04, 10.3], [11.25, 10.72, 9.22], [0.12, 1.25, 4.77], [3.13, 1.58, 0.14], [5.03, 1.95, 3.3], [6.35, 2.61, 7.15], [5.47, 11.32, 8.24], [5.73, 5.38, 5.99], [9.8, 1.01, 10.43], [3.21, 8.61, 1.58], [5.18, 5.17, 10.49], [0.62, 8.27, 1.4], [3.38, 10.6, 6.83], [7.69, 7.23, 10.07], [9.21, 7.67, 0.87], [6.93, 5.53, 0.8], [8.58, 11.24, 8.06], [10.27, 3.86, 5.12], [0.16, 1.22, 1.63], [3.91, 6.95, 4.13], [1.09, 10.63, 2.95], [10.39, 3.27, 0.57], [4.54, 10.48, 10.89], [10.26, 10.16, 0.99], [0.59, 7.07, 7.99], [8.16, 9.54, 2.85], [7.19, 0.29, 10.26], [4.04, 5.96, 1.48], [10.62, 6.42, 3.64], [7.08, 9.66, 0.34], [6.53, 7.79, 4.49], [7.19, 3.27, 4.73], [1.78, 3.92, 1.02], [9.5, 2.29, 3.17], [5.63, 10.3, 2.67], [7.29, 0.66, 3.6], [11.21, 5.82, 1.02], [9.56, 8.55, 7.89], [4.79, 3.53, 1.17], [3.74, 9.6, 4.27], [3.33, 11.31, 1.96], [2.96, 0.7, 4.88], [10.53, 10.62, 6.49], [10.85, 7.73, 10.27], [10.58, 1.91, 7.62], [4.88, 7.81, 10.81], [8.92, 4.68, 2.44], [2.8, 7.81, 6.4], [1.31, 10.78, 0.04], [2.35, 2.12, 2.91], [7.64, 3.07, 11.16], [8.52, 0.7, 1.3], [0.12, 4.52, 7.48], [2.7, 0.21, 9.35], [0.32, 4.98, 10.06], [5.35, 2.27, 9.84], [5.22, 6.73, 8.24], [0.38, 3.91, 3.14], [6.68, 9.21, 8.94], [2.97, 5.11, 6.65], [2.93, 3.75, 10.12], [2.84, 6.29, 9.08], [3.31, 4.48, 3.71], [9.89, 11.17, 3.76], [3.67, 1.83, 7.49], [8.74, 1.4, 5.83], [5.33, 8.78, 6.42], [2.05, 8.71, 10.25]]}}, "density": {"method": "The volume that VASP's r²SCAN gave after the learned potential's quench.", "known_error": "Against 31 measured amorphous metals it was 3% high on average, and its root-mean-square error in a change was 9%.", "g_per_cm3": 9.59}}